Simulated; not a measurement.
{"formula": "Li6PuO6", "space_group": "R-3m", "property": "electric field gradients and quadrupole couplings", "method": {"name": "r²SCAN+U (U = 1 eV on Pu)", "program": "dft", "known_error": "In our tests on 74 crystals, none a known magnet or with a U, 83 quadrupole couplings lay typically 10% from the measured ones, but small ones can be far off, and in four salts with nearly degenerate d orbitals Fe's Mössbauer splittings were mostly 1.6 to 3 times too large."}, "notes": ["The gradients are for atoms at rest. Vzz is the tensor's principal value of largest size. A coupling is the size of eQVzz/h, for the isotope's tabulated quadrupole moment Q (Stone, IAEA, INDC(NDS)-0833, 2021).", "Spin–orbit coupling is left out, which can move the gradients at and beside Pu. In our tests it moved some heavy elements' by next to nothing, and Bi's in Bi₂Se₃ by over half.", "The gradients are those of the magnetic state, whose order, uneven filling of the orbitals or slight distortion can give a site a gradient or an asymmetry that the structure's symmetry forbids. Where it makes a site's atoms differ, the largest is given. An NQR line leaves out the hyperfine field of that order, which would split it.", "The remaining notes are on the crystal's structure and ground state.", "With spin–orbit coupling a gap in r²SCAN+U is usually too narrow, so it needn't be nearer the real one than the gap without.", "r²SCAN+U can choose the wrong magnetic order, or give one to a crystal that really has none."], "caution": "The crystal's structure or ground state is in some doubt; see the notes after the results.", "values": {"sites": {"Li": {"Vzz_1e21_V_per_m2": 0.152, "asymmetry": 0.04, "Vzz_axis": "at right angles to c", "isotope": "7Li", "quadrupole_coupling_size_MHz": 0.147, "highest_NQR_line_MHz": 0.073}, "Pu": {"Vzz_1e21_V_per_m2": null}, "O": {"Vzz_1e21_V_per_m2": 3.8, "asymmetry": 0.73, "isotope": "17O", "quadrupole_coupling_size_MHz": 2.35, "highest_NQR_line_MHz": 0.652}}}, "structure": {"cell": {"a": 8.315, "c": 7.346}, "sites": [["Li", "18f", 0.3531, 0, 0], ["Pu", "3a", 0, 0, 0], ["O", "18h", 0.1229, 0.8771, 0.1475]], "relaxed_in": "r²SCAN+U (U = 1 eV on Pu)", "starting_structure": "a calculated one, made by putting other elements into a structure from the Materials Project or the Crystallography Open Database and relaxing it with the learned potential PET-OMat"}, "ground_state": {"method": "r²SCAN+U", "program": "dft", "energy_above_hull_meV_per_atom": 0, "magnetic_order": "antiferromagnetic"}, "notes_on_the_results": {"notes": ["In 10²¹ V/m², Vzz comes out as +52.6 (asymmetry 0.00) at Pu. That isn't given as a value, since the f shell may be partly filled, and this calculation can't be relied on for which of its orbitals are filled.", "Among the atoms of Li, Vzz lies along 3 different directions.", "The remaining notes are on the crystal's structure and ground state.", "The ground state's moments on plutonium are the spins alone, without the orbital moments that spin–orbit coupling brings. The real moments on plutonium, and their order, may be quite different, or they may vanish.", "The electrons with a U may settle in several states, and this is the lowest that a search found in this cell."]}, "run_times": {"this_property": ["r²SCAN+U single point with electric field gradients (26 atoms, 175 k-points, spin-polarised): 24 s on 16 vCPUs (Intel Xeon)."]}}